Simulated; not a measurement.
{"formula": "Ir2Al9", "space_group": "P2_1/c", "property": "pair of antisites", "of": {"defect": "Al and Ir on each other's sites", "charge": 0}, "method": {"name": "r²SCAN supercell, relaxed in a fixed cell", "program": "dft", "known_error": "It wasn't checked against measurement; in seven tests a larger cell changed it by up to 0.34 eV, and may change it by more where the two atoms aren't neighbours or leave their sites."}, "notes": ["Two nearby atoms of unlike elements, from among Al and Ir, were exchanged in a supercell of 88 atoms that repeats every 12.2 Å, and all atoms were relaxed in the fixed cell.", "An element's sites are numbered in the order in which the structure lists them.", "The values leave out spin–orbit coupling."], "structure": {"cell": {"a": 6.356, "b": 6.434, "c": 8.709, "beta": 95.09}, "sites": [["Ir", "4e", 0.2637, 0.1232, 0.8313], ["Al", "2a", 0, 0, 0], ["Al", "4e", 0.0983, 0.7138, 0.2257], ["Al", "4e", 0.2144, 0.1044, 0.5393], ["Al", "4e", 0.3878, 0.6933, 0.4983], ["Al", "4e", 0.4024, 0.0199, 0.2719]], "relaxed_in": "r²SCAN", "starting_structure": "a measured one from the Crystallography Open Database"}, "values": {"energy_to_exchange_two_nearby_atoms_eV": 2.47}, "ground_state": {"method": "r²SCAN", "program": "dft", "energy_above_hull_meV_per_atom": 0, "magnetic_order": "none"}, "notes_on_the_results": {"notes": ["The cheapest pair is Al3–Ir (2.54 Å), whose exchange takes 2.47 eV.", "The mean distance to the atoms that were nearest to each site goes from 2.65 to 2.62 Å with Ir on Al3's site and from 2.54 to 2.67 Å with Al on Ir's site. The distances that shorten by 0.4 Å or more, to under 3.6 Å, are 1 Al–Al from 4.02 to 3.06 Å, 1 Al–Al from 4.08 to 3.47 Å and 1 Al–Al from 3.96 to 3.56 Å. One Al atom moves by 0.7 Å.", "A learned potential (PET-OMat) gave DFT its first guesses, and found no other low minimum by pushing the atoms around this pair, leaving aside any in which it goes back. Also relaxed: Al3–Ir (2.56 Å), 0.05 eV higher; Al4–Ir (2.58 Å), 0.07 eV higher; Al2–Ir (2.54 Å), 0.19 eV higher; Al1–Ir (2.46 Å), 0.23 eV higher; Al5–Ir (2.53 Å), 0.62 eV higher; Al5–Ir (2.55 Å), 0.85 eV higher."]}, "run_times": {"this_property": ["The learned potential PET-OMat, relaxations of a supercell with an antisite pair (88 atoms, 7 defect positions): 62 s on 16 vCPUs (AMD EPYC).", "r²SCAN relaxation in a fixed cell, 9 runs (88 atoms, 16 k-points): from 5.3 min (8 steps) to 19 min (15 steps) on 16 vCPUs, summing to 1.7 h.", "r²SCAN single point, 21 runs: from 28 s (22 atoms, 420 k-points) to 13 min (88 atoms, 105 k-points) on 16 vCPUs, summing to 2.1 h.", "r²SCAN single point (22 atoms, 64 k-points): 20 s on 4 vCPUs (Intel Xeon).", "Together these used 62 vCPU-hours.", "Its runs, timed or not, include those on the perfect crystal."]}}